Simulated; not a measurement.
{"formula": "K2TlCrBr6", "space_group": "P2_1/c", "property": "relaxed structure and formation energy", "method": {"name": "r²SCAN+U+rVV10 (U = 1 eV on Cr)", "program": "our DFT code", "known_error": "On oxides and halides with a U in our tests, it missed measured formation enthalpies by 0.03 eV per atom and volumes by 2% on average. Its competing phases and elements may have used any of our builds. Put on one zero, their energies agreed within 0.13 meV per atom in nine of ten, but about one magnetic run in fifty ended in another state."}, "notes": ["A learned potential took the relaxation's first steps, and DFT finished it. No distortion of lower symmetry was looked for, except any that an order of spins or orbitals brings, so the crystal may be unstable against one.", "The values with spin–orbit coupling rest on a further run, with no atom moved and the spins started along c. All the others leave it out. In our tests on six compounds, our DFT code and VASP differed by 0.01 eV per atom on average in the coupling's effect on the formation energy.", "The hull is built from a list of measured and predicted phases of these elements, in the same method. Most of those were relaxed by a learned potential and then loosely by DFT, which in a few left the potential's cell as it was.", "The energies of the metals with a U, and of O₂, F₂ and Cl₂, each have a shift that is fitted to measured formation enthalpies.", "A label such as Br1 counts that element's sites, in the structure's order.", "The formation energy is relative to bcc K, hcp Tl, Cr's fitted energy and solid Br₂.", "Our list of phases has no other structure of this formula, so none was compared.", "Its gap is called direct or indirect in the zone of the magnetic cell, which is twice as large as the crystal's primitive cell and folds its bands.", "In our tests on five chlorides and bromides, the gap in r²SCAN with a U was up to 1.5 eV too narrow.", "r²SCAN+U+rVV10 can choose the wrong magnetic order, or give one to a crystal that really has none."], "structure": {"cell": {"a": 7.303, "b": 8.064, "c": 13.129, "beta": 124.89}, "sites": [["K", "4e", 0.2939, 0.093, 0.7546], ["Tl", "2a", 0, 0, 0], ["Cr", "2d", 0.5, 0, 0.5], ["Br", "4e", 0.1613, 0.0345, 0.2801], ["Br", "4e", 0.2621, 0.6565, 0.0516], ["Br", "4e", 0.4118, 0.2262, 0.0592]], "relaxed_in": "r²SCAN+U+rVV10 (U = 1 eV on Cr)", "before_relaxation": {"source": "a calculated one from the Alexandria database", "space_group": "P2_1/c", "cell": {"a": 7.656, "b": 8.054, "c": 13.356, "beta": 124.11}, "sites": [["K", "4e", 0.2818, 0.0818, 0.7548], ["Tl", "2a", 0, 0, 0], ["Cr", "2d", 0.5, 0, 0.5], ["Br", "4e", 0.176, 0.0274, 0.285], ["Br", "4e", 0.284, 0.6657, 0.0558], ["Br", "4e", 0.4002, 0.2308, 0.0568]]}}, "values": {"formation_energy_eV_per_atom": -1.367, "energy_above_hull_meV_per_atom": 21, "band_gap_eV": 1.84, "gap_is_direct": false, "least_direct_gap_eV": 1.86, "density_g_per_cm3": 4.26, "volume_Å3_per_atom": 31.71, "magnetic_order": "antiferromagnetic", "kind_of_order_is_decided_in_this_method": true, "net_moment_μB_per_formula_unit": 0.0, "formation_energy_with_spin_orbit_eV_per_atom": -1.348, "band_gap_with_spin_orbit_eV": 1.79, "dimensions_of_bonding": 3, "is_polar": false, "nearest_neighbours_Å": {"Cr–Br": 2.52, "Tl–Br": 3.17, "K–Br": 3.23}, "neighbours": {"K": "8 Br at 3.23 to 3.77 Å [1 more Br at 4.38 Å]", "Tl": "6 Br (2 at 3.17 and 4 at 3.21 Å) [TlBr₆ octahedron, angles 86 to 94°]", "Cr": "6 Br (2 at 2.52, 2 at 2.53 and 2 at 2.54 Å) [CrBr₆ octahedron]", "Br1": "1 Cr at 2.52 Å, 1 Tl at 3.17 Å and 2 K at 3.23 and 3.25 Å", "Br2": "1 Cr at 2.53 Å, 1 Tl at 3.21 Å and 3 K (1 at 3.24, 1 at 3.41 and 1 at 3.77 Å)", "Br3": "1 Cr at 2.54 Å, 1 Tl at 3.21 Å and 3 K (1 at 3.35, 1 at 3.46 and 1 at 3.74 Å)"}, "lowest_mixture_of_other_formulas": [{"formula": "Tl3Cr2Br9", "space_group": "P6_3/m", "share_of_atoms": 0.467, "formation_energy_eV_per_atom": -0.99, "structure_is_by_analogy": true}, {"formula": "KBr", "space_group": "Fm-3m", "share_of_atoms": 0.3, "formation_energy_eV_per_atom": -1.979, "structure_is_from": "the Materials Project"}, {"formula": "K3Cr2Br9", "space_group": "P6_3/mmc", "share_of_atoms": 0.233, "formation_energy_eV_per_atom": -1.422, "structure_is_by_analogy": true}], "energy_above_that_mixture_meV_per_atom": 21}, "notes_on_the_results": {"notes": ["Through its 6 Br, Tl shares corners with 6 Cr. Through its 6 Br, Cr shares corners with 6 Tl. That count leaves out K.", "Occupations of the d shells' natural orbitals, out of 1 for each spin, with U = 1 eV on Cr: Cr, majority 0.99 × 3, 0.43, 0.42 and minority 0.25, 0.24, 0.07 × 3."]}, "run_times": {"relaxation_and_ground_state": ["The learned potential PET-OMat, first guess at the structure, which DFT may not use (20 atoms): 8 s on 4 vCPUs (AMD EPYC).", "Our DFT code, r²SCAN+U+rVV10 single point, 10 runs (spin-polarised): from 11 s (20 atoms, 24 k-points, light settings) to 33 s (40 atoms, 12 k-points, light settings) on 16 vCPUs (Intel Xeon), summing to 3.0 min.", "Our DFT code, r²SCAN+U+rVV10 single point (20 atoms, 24 k-points, light settings): 22 s on 4 vCPUs (Intel Xeon).", "Our DFT code, r²SCAN+U+rVV10 relaxation, 4 runs (spin-polarised): from 24 s (20 atoms, 18 k-points, 6 steps) to 48 s (40 atoms, 36 k-points, 2 steps) on 16 vCPUs (Intel Xeon), summing to 2.5 min.", "Our DFT code, r²SCAN+U+rVV10 single point with band energies, 4 runs (40 atoms, spin-polarised): from 50 s (36 k-points, bands at 10 k-points) to 89 s (36 k-points, bands at 28 k-points) on 16 vCPUs (Intel Xeon), summing to 4.7 min.", "Our DFT code, r²SCAN+U+rVV10+SOC single point with band energies (40 atoms, 9 k-points, bands at 14 k-points): 2.9 min on 16 vCPUs (Intel Xeon).", "Together these used 3.5 vCPU-hours."]}}